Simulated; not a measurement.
{"series": "Wet etching of Si(OH)₃–Cl, with 3 further water molecules", "what_changes": "the etchant", "about": "These values are gathered from the members' own records, and the series may have further members that aren't given here. A pair of members is compared in the methods that have both. The methods disagree on it if two put it in opposite orders, each by more than any stated margin, and it's otherwise too close to tell if one is within that margin. Signs are counted likewise. A percentage is null where the mean size is within the margin. Agreement between methods doesn't show that they're right.", "quantities": [{"quantity": "the free-energy barrier at 25 °C, in kJ/mol, as the largest rise from the separate reactants, their complex or an intermediate", "methods_and_checks": ["Each cluster is a free molecule, whose name gives the bond that breaks after a dash, or as atoms 1 and 2 of its SMILES, and one step's rate isn't a film's etch rate. The functionals' values are def2-TZVPD single points by PySCF 2.15.1, in SMD water unless another continuum is named, on B3LYP-D4's structures, which a learned potential proposed, and with B3LYP-D4's vibrations. Any CCSD(T) is Psi4 1.11's DLPNO, with MP2's correction to the basis limit and ωB97M-V's solvation. The separate reactants are the cluster alone, and the etchant with its waters, each at 1 mol/L but for water, which is pure. Every method's barrier is along the path whose top is the lowest found by ωB97M-V, though it may start from a minimum beside that path, and every method's highest free energy is on that same path, which needn't be the lowest by the other methods. These calculations missed their check against measurements. ωB97M-V's barriers are 13 kJ/mol (17%) off on average for molecules in water, and order 49 of 53 clearly different pairs rightly, but its differences are about as far off as the measured ones are large. Against films' etch rates it's 27 kJ/mol (30%) off for Si, Ge and their compounds, and 44 (54%) too low for metals' oxides. It orders only 24 of 35 clear pairs of films rightly, and wrongly makes nitride faster than silica in dilute HF, and Ge slower than Si in H₂O₂.", {"for": ["OH⁻", "H₃O⁺ (hydrolysis)", "water, helped by HF"], "about": "Water's own path also runs in such a bath, so a barrier above water's doesn't mean that this etchant slows the step."}, {"for": ["H₃O⁺ (hydrolysis)"], "about": "H₃O⁺ has to stay beside the bond, and one of its own few waters attacks, so its barrier is probably higher than in a bath. "}], "members": [{"member": "water", "note": "Associative.", "ωB97M-V": 39.2, "PBE0-D3(BJ)": 43.1, "r²SCAN-D4": 38.2, "LC-ωPBE-D3(BJ)": 45.0, "CCSD(T)": 43.9, "ωB97M-V in C-PCM": 40.1}, {"member": "OH⁻", "note": "Direct.", "ωB97M-V": 36.3, "PBE0-D3(BJ)": 45.8, "r²SCAN-D4": 42.6, "LC-ωPBE-D3(BJ)": 39.3, "CCSD(T)": 40.9, "ωB97M-V in C-PCM": 39.5}, {"member": "H₃O⁺ (hydrolysis)", "note": "Associative.", "PBE0-D3(BJ)": 67.0, "r²SCAN-D4": 63.4, "LC-ωPBE-D3(BJ)": 71.1, "CCSD(T)": 70.1, "ωB97M-V in C-PCM": 70.5}, {"member": "HF", "note": "Direct.", "ωB97M-V": 46.1, "PBE0-D3(BJ)": 49.0, "r²SCAN-D4": 41.0, "LC-ωPBE-D3(BJ)": 49.9, "CCSD(T)": 54.1, "ωB97M-V in C-PCM": 50.7}, {"member": "F⁻", "note": "Associative.", "ωB97M-V": 24.1, "PBE0-D3(BJ)": 30.2, "r²SCAN-D4": 24.4, "LC-ωPBE-D3(BJ)": 34.6, "CCSD(T)": 29.4, "ωB97M-V in C-PCM": 22.3}, {"member": "HF₂⁻", "note": "Associative.", "ωB97M-V": 35.2, "PBE0-D3(BJ)": 40.9, "r²SCAN-D4": 30.5, "LC-ωPBE-D3(BJ)": 48.0, "CCSD(T)": 42.7, "ωB97M-V in C-PCM": 28.7}, {"member": "water, helped by HF", "note": "Direct.", "ωB97M-V": 51.3, "PBE0-D3(BJ)": 53.9, "r²SCAN-D4": 47.8, "LC-ωPBE-D3(BJ)": 56.0, "CCSD(T)": 58.1, "ωB97M-V in C-PCM": 52.9}]}, {"quantity": "the path's highest free energy above the separate reactants at 25 °C, in kJ/mol", "methods_and_checks": ["Each cluster is a free molecule, whose name gives the bond that breaks after a dash, or as atoms 1 and 2 of its SMILES, and one step's rate isn't a film's etch rate. The functionals' values are def2-TZVPD single points by PySCF 2.15.1, in SMD water unless another continuum is named, on B3LYP-D4's structures, which a learned potential proposed, and with B3LYP-D4's vibrations. Any CCSD(T) is Psi4 1.11's DLPNO, with MP2's correction to the basis limit and ωB97M-V's solvation. The separate reactants are the cluster alone, and the etchant with its waters, each at 1 mol/L but for water, which is pure. Every method's barrier is along the path whose top is the lowest found by ωB97M-V, though it may start from a minimum beside that path, and every method's highest free energy is on that same path, which needn't be the lowest by the other methods. These calculations missed their check against measurements. ωB97M-V's barriers are 13 kJ/mol (17%) off on average for molecules in water, and order 49 of 53 clearly different pairs rightly, but its differences are about as far off as the measured ones are large. Against films' etch rates it's 27 kJ/mol (30%) off for Si, Ge and their compounds, and 44 (54%) too low for metals' oxides. It orders only 24 of 35 clear pairs of films rightly, and wrongly makes nitride faster than silica in dilute HF, and Ge slower than Si in H₂O₂.", {"for": ["OH⁻", "H₃O⁺ (hydrolysis)", "water, helped by HF"], "about": "Water's own path also runs in such a bath, so a barrier above water's doesn't mean that this etchant slows the step."}, {"for": ["H₃O⁺ (hydrolysis)"], "about": "H₃O⁺ has to stay beside the bond, and one of its own few waters attacks, so its barrier is probably higher than in a bath. "}], "members": [{"member": "water", "ωB97M-V": 39.2, "PBE0-D3(BJ)": 43.1, "r²SCAN-D4": 38.2, "LC-ωPBE-D3(BJ)": 45.0, "CCSD(T)": 43.9, "ωB97M-V in C-PCM": 40.1}, {"member": "OH⁻", "ωB97M-V": 7.3, "PBE0-D3(BJ)": 14.2, "r²SCAN-D4": 8.6, "LC-ωPBE-D3(BJ)": 16.3, "CCSD(T)": 10.8, "ωB97M-V in C-PCM": 2.0}, {"member": "H₃O⁺ (hydrolysis)", "PBE0-D3(BJ)": 67.0, "r²SCAN-D4": 63.4, "LC-ωPBE-D3(BJ)": 71.1, "CCSD(T)": 70.1, "ωB97M-V in C-PCM": 70.5}, {"member": "HF", "ωB97M-V": 46.1, "PBE0-D3(BJ)": 49.0, "r²SCAN-D4": 41.0, "LC-ωPBE-D3(BJ)": 49.9, "CCSD(T)": 54.1, "ωB97M-V in C-PCM": 50.7}, {"member": "F⁻", "ωB97M-V": 24.1, "PBE0-D3(BJ)": 30.2, "r²SCAN-D4": 20.3, "LC-ωPBE-D3(BJ)": 34.6, "CCSD(T)": 29.4, "ωB97M-V in C-PCM": 18.5}, {"member": "HF₂⁻", "ωB97M-V": 35.2, "PBE0-D3(BJ)": 40.9, "r²SCAN-D4": 30.5, "LC-ωPBE-D3(BJ)": 48.0, "CCSD(T)": 42.7, "ωB97M-V in C-PCM": 28.7}, {"member": "water, helped by HF", "ωB97M-V": 51.3, "PBE0-D3(BJ)": 53.9, "r²SCAN-D4": 47.8, "LC-ωPBE-D3(BJ)": 56.0, "CCSD(T)": 58.1, "ωB97M-V in C-PCM": 52.9}]}, {"quantity": "the free energy of the whole reaction with the neutral reagent, between separate molecules with no explicit water at 25 °C, in kJ/mol", "methods_and_checks": ["Each cluster is a free molecule, whose name gives the bond that breaks after a dash, or as atoms 1 and 2 of its SMILES, and one step's rate isn't a film's etch rate. The functionals' values are def2-TZVPD single points by PySCF 2.15.1, in SMD water unless another continuum is named, on B3LYP-D4's structures, which a learned potential proposed, and with B3LYP-D4's vibrations. Any CCSD(T) is Psi4 1.11's DLPNO, with MP2's correction to the basis limit and ωB97M-V's solvation. The separate reactants are the cluster alone, and the etchant with its waters, each at 1 mol/L but for water, which is pure.", "Against eight measured equilibria, ωB97M-V's net reactions are 28 kJ/mol (109%) too favourable for the four in which HF replaces a borate's OH, and 6 (47%) off on average for the rest.", {"for": ["HF"], "about": "Against the NBS tables (Wagman et al., J. Phys. Chem. Ref. Data 11, Suppl. 2, 1982), ωB97M-V in SMD hydrates a lone HF 14 kJ/mol (43%) too weakly, and a water 4 kJ/mol (16%) too strongly, which by itself makes the side with HF too high."}], "members": [{"member": "water", "ωB97M-V": -9.7, "PBE0-D3(BJ)": -4.7, "r²SCAN-D4": -9.4, "LC-ωPBE-D3(BJ)": -8.0, "CCSD(T)": -10.3, "ωB97M-V in C-PCM": -15.2}, {"member": "HF", "ωB97M-V": -43.9, "PBE0-D3(BJ)": -37.5, "r²SCAN-D4": -45.6, "LC-ωPBE-D3(BJ)": -41.1, "CCSD(T)": -45.4, "ωB97M-V in C-PCM": -47.0}], "agreement": {"margin": 4.0, "all methods": {"on_each_member's_sign": {"agree": 2, "disagree": 0}, "on_each_pair's_order": {"agree": 1, "disagree": 0}}, "PBE0-D3(BJ) against ωB97M-V": {"on_each_member's_sign": {"agree": 2, "disagree": 0}, "on_each_pair's_order": {"agree": 1, "disagree": 0}, "mean_difference": 5.7, "mean_absolute_difference_as_percent_of_the_mean_size": 21.3, "mean_absolute_difference_in_changes_between_members_as_percent_of_their_mean_size": 4.1}, "r²SCAN-D4 against ωB97M-V": {"on_each_member's_sign": {"agree": 2, "disagree": 0}, "on_each_pair's_order": {"agree": 1, "disagree": 0}, "mean_difference": -0.7, "mean_absolute_difference_as_percent_of_the_mean_size": 3.7, "mean_absolute_difference_in_changes_between_members_as_percent_of_their_mean_size": 5.8}, "LC-ωPBE-D3(BJ) against ωB97M-V": {"on_each_member's_sign": {"agree": 2, "disagree": 0}, "on_each_pair's_order": {"agree": 1, "disagree": 0}, "mean_difference": 2.25, "mean_absolute_difference_as_percent_of_the_mean_size": 8.4, "mean_absolute_difference_in_changes_between_members_as_percent_of_their_mean_size": 3.2}, "CCSD(T) against ωB97M-V": {"on_each_member's_sign": {"agree": 2, "disagree": 0}, "on_each_pair's_order": {"agree": 1, "disagree": 0}, "mean_difference": -1.05, "mean_absolute_difference_as_percent_of_the_mean_size": 3.9, "mean_absolute_difference_in_changes_between_members_as_percent_of_their_mean_size": 2.6}, "ωB97M-V in C-PCM against ωB97M-V": {"on_each_member's_sign": {"agree": 2, "disagree": 0}, "on_each_pair's_order": {"agree": 1, "disagree": 0}, "mean_difference": -4.3, "mean_absolute_difference_as_percent_of_the_mean_size": 16.0, "mean_absolute_difference_in_changes_between_members_as_percent_of_their_mean_size": 7.0}}}]}